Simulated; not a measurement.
{"formula": "TiS2", "space_group": "R-3m", "property": "Seebeck coefficient against doping and temperature", "of": {"carriers": "holes"}, "method": {"name": "Boltzmann equation at a constant relaxation time, on HSE06's bands with spin–orbit coupling, as our own script fitted them to its levels and r²SCAN's", "program": "The DFT code and BoltzTraP2 26.3.1", "known_error": "In our tests on five undoped semimetals at 300 K, it had the wrong sign in two, and missed the measured coefficients by 8 to 79 μV/K, while it gave another, Fe₂VAl, a false gap of about 1 eV. In later tests with the DFT code on ScAs and WSi₂, whose bands overlap by over 1 eV, it had the right signs, and missed their small coefficients by up to 7 μV/K. In our tests on 16 doped crystals with gaps under 1 eV in r²SCAN, it missed 66 measured coefficients by 20 μV/K in the median, and nine in ten by under 70."}, "notes": ["BoltzTraP2 interpolated the bands from 534 k-points that symmetry leaves distinct, and misses further points near the edges by about 1 meV.", "The undoped values hang on the gap, and the coefficient above all on the assumption that electrons and holes have the same relaxation time. At 300 K they hold only for a perfect crystal, since a real one's defects can outnumber so few carriers. At 300 K the coefficient can be tens of μV/K off, since the sums count no state over 18 kT from the Fermi level.", "Each mass is that of one parabolic band with as many holes and the same conductivity or Seebeck coefficient. Those are of the holes alone, and count the undoped crystal's own among them.", "While one sign of carrier conducts, the coefficient depends on how the relaxation time changes with energy, and not on its length. The second set of values has scattering in proportion to the density of states, which in doped crystals missed measurements by more, nearly always falling short, and sometimes had the wrong sign.", "Doping only moves the Fermi level in the static crystal's bands, which is crude at 10²¹ per cm³. Phonon drag and polarons are left out, and whether the crystal can be so doped or so heated isn't calculated."], "caution": "Some of these results are doubtful; see the notes after them.", "values": {"net_doping_per_cm3": [1e+18, 1e+19, 1e+20, 1e+21], "seebeck_coefficient_microvolt_per_K": {"300 K": [426, 240, 108, 24], "600 K": [502, 354, 178, 53], "900 K": [187, 346, 226, 80]}, "seebeck_coefficient_with_scattering_by_density_of_states_microvolt_per_K": {"300 K": [343, 158, 52, -13], "600 K": [448, 267, 115, -1], "900 K": [344, 316, 161, 18]}, "seebeck_coefficient_by_axis_microvolt_per_K": {"a": {"300 K": [426, 240, 109, 21], "600 K": [506, 354, 178, 44], "900 K": [199, 348, 223, 69]}, "c": {"300 K": [393, 204, 63, 258], "600 K": [249, 318, 176, 260], "900 K": [-190, 259, 402, 254]}}, "conductivity_over_relaxation_time_1e18_per_ohm_m_s": {"300 K": [0.1, 0.97, 8.7, 68], "600 K": [0.097, 0.88, 8.3, 66], "900 K": [0.49, 0.97, 7.8, 62]}, "conductivity_over_relaxation_time_by_axis_1e18_per_ohm_m_s": {"a": {"300 K": [0.15, 1.4, 13, 100], "600 K": [0.14, 1.3, 12, 94], "900 K": [0.72, 1.4, 12, 87]}, "c": {"300 K": [0.005, 0.046, 0.27, 3.1], "600 K": [0.0041, 0.03, 0.23, 7.8], "900 K": [0.045, 0.05, 0.34, 12]}}, "undoped_seebeck_coefficient_microvolt_per_K": {"300 K": 397, "600 K": 199, "900 K": 139}, "undoped_seebeck_coefficient_with_scattering_by_density_of_states_microvolt_per_K": {"300 K": 936, "600 K": 480, "900 K": 338}, "undoped_seebeck_coefficient_by_axis_microvolt_per_K": {"a": {"300 K": 447, "600 K": 225, "900 K": 153}, "c": {"300 K": -668, "600 K": -470, "900 K": -244}}, "undoped_conductivity_over_relaxation_time_1e18_per_ohm_m_s": {"300 K": 3.1e-05, "600 K": 0.035, "900 K": 0.47}, "undoped_conductivity_over_relaxation_time_by_axis_1e18_per_ohm_m_s": {"a": {"300 K": 4.5e-05, "600 K": 0.05, "900 K": 0.68}, "c": {"300 K": 4.3e-06, "600 K": 0.0039, "900 K": 0.048}}, "undoped_carriers_of_each_sign_per_cm3": {"300 K": 220000000000000.0, "600 K": 2.7e+17, "900 K": 3.9e+18}, "fermi_level_below_the_valence_band_top_eV": {"300 K": [-0.06, 0.01, 0.11, 0.41], "600 K": [-0.18, -0.06, 0.08, 0.39], "900 K": [-0.22, -0.15, 0.04, 0.37]}, "conductivity_mass_in_electron_masses": {"300 K": [0.28, 0.29, 0.33, 0.41], "600 K": [0.32, 0.32, 0.34, 0.43], "900 K": [0.35, 0.35, 0.36, 0.45]}, "seebeck_mass_in_electron_masses": {"300 K": [0.59, 0.62, 0.85, 0.81], "600 K": [0.77, 0.78, 0.86, 0.89], "900 K": [0.84, 0.84, 0.87, 0.93]}, "highest_power_factor_over_relaxation_time_1e10_W_per_m_K2_s": {"300 K": 10, "600 K": 28, "900 K": 48}, "doping_at_that_power_factor_per_cm3": {"300 K": 1e+20, "600 K": 2e+20, "900 K": 3e+20}, "seebeck_coefficient_at_that_power_factor_microvolt_per_K": {"300 K": 96, "600 K": 135, "900 K": 146}, "with_a_coefficient_of_at_least_100_microvolt_per_K": {"highest_power_factor_over_relaxation_time_1e10_W_per_m_K2_s": {"300 K": 10}, "doping_at_that_power_factor_per_cm3": {"300 K": 1e+20}, "seebeck_coefficient_at_that_power_factor_microvolt_per_K": {"300 K": 101}}, "gap_of_these_bands_eV": 0.61}, "structure": {"cell": {"a": 3.41, "c": 18.91}, "sites": [["Ti", "3a", 0, 0, 0], ["S", "6c", 0, 0, 0.4076]], "relaxed_in": "r²SCAN+rVV10", "starting_structure": "a calculated one from the Materials Project"}, "ground_state": {"method": "r²SCAN+rVV10", "program": "dft", "energy_above_hull_meV_per_atom": 27, "magnetic_order": "none"}, "notes_on_the_results": {"notes": ["The bands are r²SCAN's, corrected by a fit to HSE06's own levels at 64 k-points. Near the edges the fit misses a point that is left out of it by about 1 meV, on average.", "The bands have a gap of 0.61 eV, against a gap of 0.14 eV in r²SCAN with spin–orbit coupling.", "Within 0.3 eV of their top, the valence bands have maxima at the zone-boundary point k = (0, 0, 1.5) (one valley) and at the zone-boundary point k = (0, 0, 1.5) (one valley, 0.09 eV lower). Here k is in the reciprocal axes of the conventional cell. Valleys with a barrier of under 15 meV between them count as one.", "The undoped crystal's own electrons and holes change the coefficient by 10 μV/K or more up to 10¹⁸ per cm³ at 600 K and up to 10¹⁹ at 900 K, and the second set's often at heavier doping and lower temperature too. Those values hang on the gap, and on giving electrons and holes the same relaxation time.", "The values without an axis are for grains of all orientations side by side. It can conduct under 5% as well along c as it does at best, so the coefficient there is of little use, and a few carriers of the other sign can set it.", "The highest power factor is sought among the dopings of 10¹⁷ to 10²¹ per cm³ that give the coefficient the carriers' own sign, and leave the Fermi level within 0.5 eV of the gap. At 300 K its coefficient is under 100 μV/K in size, so the carriers' own conduction of heat would leave a poor thermoelectric.", "The remaining notes are on the crystal's structure and ground state.", "The crystal's relaxation moved far from the starting structure.", "The crystal lies 27 meV per atom above another structure of this formula, one from the Materials Project in space group P-3m1.", "In r²SCAN+rVV10, a gap as narrow as this crystal's is often half the real one, or less."]}, "run_times": {"this_property": ["r²SCAN single point, 2 runs (3 atoms): 5 s (196 k-points) and 6 s (722 k-points) on 4 vCPUs (AMD EPYC).", "r²SCAN single point with band energies, 2 runs (3 atoms, 432 k-points): 5 s (bands at 8 k-points) and 7 s (bands at 214 k-points) on 4 vCPUs (AMD EPYC).", "r²SCAN+SOC single point with band energies, 5 runs (3 atoms, 338 k-points): from 6 s (bands at 9 k-points) to 12 s (bands at 80 k-points) on 4 vCPUs (AMD EPYC), summing to 39 s.", "r²SCAN+SOC single point with band energies, 2 runs (3 atoms, 338 k-points): 8 s (bands at 227 k-points) and 9 s (bands at 251 k-points) on 16 vCPUs (AMD EPYC).", "Gaussian-process model of a hybrid's correction to the bands, 3 runs: 2 s each on 4 vCPUs (AMD EPYC), summing to 6 s.", "HSE06+SOC single point with band energies, 2 runs (3 atoms, 108 k-points, light settings): 21 s (bands at 20 k-points) and 27 s (bands at 28 k-points) on 16 vCPUs (AMD EPYC).", "BoltzTraP2, band interpolation and Boltzmann transport (3 atoms, 6 bands, 534 irreducible k-points): 40 s on 4 vCPUs (AMD EPYC).", "BoltzTraP2, band interpolation and search for valleys (3 atoms, 6 bands, 534 irreducible k-points): 36 s on 4 vCPUs (AMD EPYC).", "Together these used 27 vCPU-minutes."]}}